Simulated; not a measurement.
{"formula": "La6Ir2C", "space_group": "P2_1/c", "property": "Bader charges", "method": {"name": "r²SCAN, with Bader's analysis of the density", "program": "our DFT code", "known_error": "In our tests on over 100 crystals, our DFT code's and VASP's mean charges of an element differed by 0.01 e in the median, and by about 0.3 e at most, in perchlorates, where our DFT code's match a calculation with all the electrons."}, "notes": ["Sites are numbered by element in the order of the structure's list, and are given only where an element's atoms differ by 0.05 e or more.", "A Bader charge is not an oxidation state: in a salt it's usually smaller, and in an alloy it also counts how the atoms share the space.", "Our own script averages the atoms' charges, and gives any maximum of the density on a bond between two like atoms of a non-metal or metalloid to those atoms.", "Electrons between the atoms, as in an electride, count as an atom's unless the density has a maximum there.", "The values leave out spin–orbit coupling."], "values": {"mean_charges_e": {"La": 1.07, "Ir": -2.26, "C": -1.93}, "charges_of_unlike_sites_e": {"La1": 1.05, "La2": 1.02, "La3": 1.16}, "mean_basin_volumes_Å3": {"La": 27.6, "Ir": 35.7, "C": 17.6}}, "structure": {"cell": {"a": 6.887, "b": 7.388, "c": 11.968, "beta": 123.23}, "sites": [["La", "4e", 0.1136, 0.0593, 0.2404], ["La", "4e", 0.2415, 0.6904, 0.0693], ["La", "4e", 0.3739, 0.1701, 0.0607], ["Ir", "4e", 0.304, 0.0978, 0.7617], ["C", "2a", 0, 0, 0]], "relaxed_in": "r²SCAN", "starting_structure": "a calculated one from the Alexandria database"}, "ground_state": {"method": "r²SCAN", "program": "our DFT code", "energy_above_hull_meV_per_atom": 32, "magnetic_order": "none"}, "run_times": {"this_property": ["Our DFT code, r²SCAN single point with Bader charges (18 atoms, 200 k-points): 22 s on 16 vCPUs (AMD EPYC)."]}}